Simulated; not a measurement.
{"formula": "C12H13B2N", "space_group": "P-1", "property": "effective masses", "method": {"name": "r²SCAN+rVV10 without spin–orbit coupling or phonons, as the bare bands' conductivity masses, averaged over each edge's carriers at 300 K", "program": "The DFT code and BoltzTraP2 26.3.1"}, "notes": ["A carrier's mass is the harmonic mean over directions.", "The distance to the next band is the least at one k-point, among the states within 0.1 eV of the edge.", "A density-of-states mass gives the effective density of states at 300 K, and can lie under the conductivity mass where a band isn't parabolic.", "Coordinates of k are in the reciprocal axes of the conventional cell.", "The remaining notes are on the crystal's structure and ground state.", "In a crystal of molecules, the gap in r²SCAN+rVV10 was typically 35 to 45% narrower than by G₀W₀ in our tests."], "values": {"electron_mass_mₑ": 9.2, "electron_masses_by_direction_mₑ": {"at 15° from the normal to the ab plane": 5.9, "at 15° from a": 9.7, "at 15° from b": 19}, "electron_density_of_states_mass_mₑ": 6.9, "effective_density_of_conduction_states_at_300_K_per_cm3": 4.5e+20, "conduction_bottom_at": "Γ", "distance_to_the_next_conduction_band_eV": 0.02, "hole_mass_mₑ": 4.3, "hole_masses_by_direction_mₑ": {"at 6° from the normal to the bc plane": 2.1, "at 5° from [01−1]": 5.1, "at 8° from [011]": 38}, "hole_density_of_states_mass_mₑ": 5.7, "effective_density_of_valence_states_at_300_K_per_cm3": 3.4e+20, "valence_top_at": "zone-boundary point k = (0, 0, 0.5)", "distance_to_the_next_valence_band_eV": 0.33}, "structure": {"cell": {"a": 6.802, "b": 8.803, "c": 9.078, "alpha": 69.05, "beta": 90.05, "gamma": 82.34}, "sites": [["C", "2i", 0.1778, 0.3779, 0.1577], ["C", "2i", 0.1912, 0.29, 0.3188], ["C", "2i", 0.1975, 0.296, 0.0502], ["C", "2i", 0.2253, 0.1187, 0.3699], ["C", "2i", 0.2304, 0.126, 0.1007], ["C", "2i", 0.2449, 0.0357, 0.2622], ["C", "2i", 0.2449, 1.0058, 0.6755], ["C", "2i", 0.2491, 0.9962, 0.5259], ["C", "2i", 0.2806, 0.8595, 0.3474], ["C", "2i", 0.2776, 0.8625, 0.8066], ["C", "2i", 0.3133, 0.7111, 0.787], ["C", "2i", 0.3141, 0.7046, 0.638], ["H", "2i", 0.0822, 0.7882, 0.1725], ["H", "2i", 0.0988, 0.6336, 0.4067], ["H", "2i", 0.1512, 0.511, 0.1146], ["H", "2i", 0.176, 0.3526, 0.4024], ["H", "2i", 0.1863, 0.3665, 0.9244], ["H", "2i", 0.217, 0.1252, 0.6862], ["H", "2i", 0.2453, 0.0651, 0.0159], ["H", "2i", 0.2764, 0.866, 0.9246], ["H", "2i", 0.3287, 0.6345, 0.2737], ["H", "2i", 0.3405, 0.5917, 0.6147], ["H", "2i", 0.3419, 0.5974, 0.8877], ["H", "2i", 0.4454, 0.3536, 0.5956], ["H", "2i", 0.4916, 0.2009, 0.8298], ["B", "2i", 0.1716, 0.7301, 0.2987], ["B", "2i", 0.4431, 0.7371, 0.2969], ["N", "2i", 0.2825, 0.845, 0.5111]], "relaxed_in": "r²SCAN+rVV10", "starting_structure": "a measured one from the Crystallography Open Database"}, "ground_state": {"method": "r²SCAN+rVV10", "program": "dft", "energy_above_hull_meV_per_atom": 246, "magnetic_order": "none"}, "notes_on_the_results": {"notes": ["The remaining notes are on the crystal's structure and ground state.", "Its volume ends 6% smaller than in the measured structure from which it began. The calculation leaves out thermal and zero-point expansion."], "on_the_method": {"known_error": "We have no test on crystals of molecules or on bands as narrow as its electrons' and holes', whose masses depend strongly on the functional, and whose real carriers often hop as small polarons."}}, "run_times": {"this_property": ["r²SCAN+rVV10 single point with band energies, 5 runs (56 atoms, 24 k-points): from 6 s (bands at 1 k-point) to 48 s (bands at 320 k-points) on 16 vCPUs, summing to 2.0 min.", "BoltzTraP2, band interpolation and Boltzmann transport (56 atoms, 6 bands, 330 irreducible k-points): 3 s on 4 vCPUs (AMD EPYC).", "Together these used 32 vCPU-minutes."]}}